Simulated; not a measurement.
{"formula": "LiCeZr2N4", "space_group": "Cmcm", "property": "plasma frequency and Fermi velocity", "method": {"name": "r²SCAN", "program": "The DFT code and BoltzTraP2 26.3.1", "known_error": "In our tests on 28 metals, its plasma frequencies missed the measured ones by 13% in the median and were mostly too high, most of all in the magnets Fe and FeSn, at 1.7 and 2.6 times the measured."}, "notes": ["BoltzTraP2 interpolated the bands from 3094 irreducible k-points. The sums over the Fermi surface are at 300 K, without spin–orbit coupling. The plasma frequency is Drude's, unscreened. All electrons are taken to have one mean free path λ, which isn't calculated. Correlations that make electrons heavier are left out.", "These are the figures of the magnetic order that is given, and can change much with that order.", "Where Ce's 4f states lie at the Fermi level, their correlation can make the real velocity and plasma frequency far lower.", "The remaining notes are on the crystal's structure and ground state.", "r²SCAN leaves the 4f electron of trivalent Ce at the Fermi level, which can make an insulator a metal. A partly filled 4f shell has several states in r²SCAN, and a calculation can end in one that is up to 0.1 eV per atom above the lowest.", "r²SCAN can give a metal moments that are too large, or that the real one lacks, and can choose the wrong order."], "structure": {"cell": {"a": 3.292, "b": 10.786, "c": 11.015}, "sites": [["Li", "4c", 0, 0.1596, 0.25], ["Ce", "4c", 0, 0.8934, 0.25], ["Zr", "8f", 0, 0.3669, 0.5561], ["N", "4a", 0, 0, 0], ["N", "4c", 0, 0.5577, 0.25], ["N", "8f", 0, 0.2654, 0.1123]], "relaxed_in": "r²SCAN", "starting_structure": "a calculated one from the Alexandria database"}, "values": {"plasma_frequency_eV": 1.04, "rms_fermi_velocity_1e5_m_per_s": 1.0, "resistivity_times_mean_free_path_1e-16_ohm_m2": 67.8, "lowest_plasma_frequency_eV": 0.76, "highest_plasma_frequency_eV": 1.36, "resistivity_times_mean_free_path_along_best_axis_1e-16_ohm_m2": 51.3, "resistivity_times_mean_free_path_along_worst_axis_1e-16_ohm_m2": 130}, "ground_state": {"method": "r²SCAN", "program": "dft", "energy_above_hull_meV_per_atom": 0, "magnetic_order": "antiferromagnetic"}, "notes_on_the_results": {"notes": ["The plasma frequency is 1.36 eV along a, 0.92 along c and 0.76 along b, with a root mean square of 1.04. On their own k-mesh, these sums have 0.51 states per eV and atom at the Fermi level.", "The resistivity times λ is 51.3 × 10⁻¹⁶ Ω m² along a, 58.6 along c and 130 along b, with a harmonic mean of 67.8."]}, "run_times": {"this_property": ["r²SCAN single point with band energies, 19 runs (32 atoms, 320 k-points, spin-polarised): from 2.6 min (bands at 73 k-points) to 7.1 min (bands at 381 k-points) on 16 vCPUs, summing to 86 min.", "BoltzTraP2, band interpolation and Boltzmann transport, 5 runs (32 atoms, 10 bands): from 2 s (73 irreducible k-points) to 57 s (3,094 irreducible k-points) on 4 vCPUs (AMD EPYC), summing to 73 s.", "Together these used 23 vCPU-hours."]}}